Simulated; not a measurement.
{"formula": "Na2In2SiS6", "space_group": "Cc", "property": "relaxed structure and ground state", "method": {"name": "r²SCAN", "program": "VASP 6.6.1", "in_general": "The crystal is relaxed with density functional theory in VASP, a plane-wave PAW code, using r²SCAN, a meta-GGA functional, with spin. DFT starts from a learned potential's guess (PET-MAD or PET-OMat) where that lies near the starting structure, and from the starting structure too where the guess goes far. A few collinear magnetic orders are tried wherever a moment survives, and the relaxation keeps the starting symmetry unless such an order lowers it. All this is at 0 K, for perfectly ordered crystals, without zero-point energy, spin–orbit coupling, a Hubbard U or long-range dispersion forces. VASP gives the energies, forces and stresses, and our own optimiser moves the atoms and the cell, with the stress corrected for the finite cutoff."}, "structure": {"cell": {"a": 11.983, "b": 7.9, "c": 12.316, "beta": 108.23}, "sites": [["Na", "4a", 0, 0.0724, 0], ["Na", "4a", 0.2184, 0.2887, 0.6826], ["In", "4a", 0.044, 0.4108, 0.3178], ["In", "4a", 0.3609, 0.0513, 0.016], ["Si", "4a", 0.2986, 0.2183, 0.2592], ["S", "4a", 0.0238, 0.2788, 0.4903], ["S", "4a", 0.2236, 0.0088, 0.3192], ["S", "4a", 0.2246, 0.2352, 0.0793], ["S", "4a", 0.257, 0.444, 0.3356], ["S", "4a", 0.4206, 0.2053, 0.6339], ["S", "4a", 0.4853, 0.2177, 0.3085]], "relaxed_in": "r²SCAN", "starting_structure": "a measured one from the Crystallography Open Database", "before_relaxation": {"space_group": "Cc", "cell": {"a": 11.983, "b": 7.786, "c": 12.126, "beta": 108.15}, "sites": [["Na", "4a", 0, 0.0696, 0], ["Na", "4a", 0.2175, 0.3169, 0.661], ["In", "4a", 0.0348, 0.4168, 0.3085], ["In", "4a", 0.3516, 0.0585, 0.0054], ["Si", "4a", 0.2909, 0.22, 0.2539], ["S", "4a", 0.0159, 0.2791, 0.4813], ["S", "4a", 0.216, 0.0031, 0.3085], ["S", "4a", 0.2194, 0.2454, 0.0715], ["S", "4a", 0.2478, 0.4441, 0.3333], ["S", "4a", 0.4147, 0.1982, 0.623], ["S", "4a", 0.4765, 0.2237, 0.3024]]}}, "values": {"volume_Å3_per_atom": 25.17, "density_g_per_cm3": 2.98, "formation_energy_eV_per_atom": -1.034, "cohesive_energy_eV_per_atom": 3.69, "band_gap_eV": 2.86, "least_direct_gap_eV": 2.86, "magnetic_order": "none"}, "measured": ["Measured at an unlisted temperature: a = 11.983 Å, b = 7.786 Å, c = 12.126 Å and β = 108.15° (Yohannan and Vidyasagar, Journal of Solid State Chemistry, 2016; COD 1561502). The relaxed volume is 3.0% larger. In the measured cell, the relaxed fractional coordinates put every atom within 0.30 Å of its measured place."], "notes_on_the_results": {"notes": ["Relaxed Na₂In₂SiS₆: space group Cc, 22 atoms in the primitive cell, 25.17 Å³ per atom, 2.98 g/cm³", "Neighbours: Na1 has 5 S at 2.77 to 2.98 Å [distorted NaS₅ trigonal bipyramid]. Na2 has 5 S (4 at 2.75 to 2.88 and 1 at 3.59 Å) [1 more S at 3.98 Å]. In1 and In2 have 4 S at 2.45 to 2.52 Å [InS₄ tetrahedron, angles 97 to 117°]. Si has 4 S (2 at 2.12, 1 at 2.13 and 1 at 2.15 Å) [SiS₄ tetrahedron, angles 104 to 115°]. S1 and S5 have 2 In at 2.45 to 2.47 Å (100 to 102° apart) and 2 Na at 2.75 to 2.80 Å. S2 and S3 have 1 Si at 2.12 Å, 1 In at 2.49 to 2.51 Å (Si–S–In 101 to 105°) and 1 Na at 2.86 to 2.88 Å. S4 has 1 Si at 2.15 Å, 1 In at 2.51 Å and 2 Na at 2.77 and 2.98 Å. S6 has 1 Si at 2.13 Å, 1 In at 2.52 Å (Si–S–In 106°) and 2 Na at 2.84 and 3.59 Å. The shortest In–Si distance is 3.56 Å, Na–Si 3.59 Å, In–In 3.77 Å and Na–In 3.87 Å.", "DFT ends in this structure both from the starting structure and from a learned potential's guess.", "Formation energy: −1.034 eV per atom, from bcc Na (space group Im-3m), tetragonal In (space group I4/mmm), Si (space group Fd-3m) and orthorhombic S₈ (space group Fddd).", "Magnetism: no moments survive from a start with parallel spins.", "Band gap (r²SCAN): 2.86 eV, direct, at Γ."]}, "run_times": {"this_calculation": ["The learned potential PET-MAD, first guess at the structure, which DFT may not use (22 atoms): 13 s on 4 vCPUs (AMD EPYC).", "VASP, r²SCAN single point, 3 runs (22 atoms): from 3.6 min (15 k-points, spin-polarised, light settings) to 5.5 min (48 k-points) on 16 vCPUs, summing to 13 min.", "The learned potential PET-OMat, finite-difference Hessian to precondition DFT's relaxation, 2 runs (22 atoms): 13 to 16 s each on 4 vCPUs (AMD EPYC).", "VASP, r²SCAN relaxation, 2 runs (22 atoms): 7.5 min (15 k-points, 3 steps) and 13 min (9 k-points, 5 steps) on 16 vCPUs.", "VASP, r²SCAN single point with band energies (22 atoms, 24 k-points, bands at 55 k-points): 12 min on 16 vCPUs (AMD EPYC).", "Together these used 12 vCPU-hours."]}}